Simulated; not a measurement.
{"formula": "TmPt3", "space_group": "Pm-3m", "property": "relaxed structure and ground state", "method": {"name": "r²SCAN", "program": "VASP 6.6.1", "in_general": "The crystal is relaxed with density functional theory in VASP, a plane-wave PAW code, using r²SCAN, a meta-GGA functional, with spin. DFT starts from a learned potential's guess (PET-MAD or PET-OMat) where that lies near the starting structure, and from the starting structure too where the guess goes far. A few collinear magnetic orders are tried wherever a moment survives, and the relaxation keeps the starting symmetry unless such an order lowers it. All this is at 0 K, for perfectly ordered crystals, without zero-point energy, spin–orbit coupling, a Hubbard U or long-range dispersion forces. VASP gives the energies, forces and stresses, and our own optimiser moves the atoms and the cell, with the stress corrected for the finite cutoff.", "caveats": ["Holding 4f in the core leaves false steps in formation energy. Beyond La's own error against measurement, our sesquioxides in plain r²SCAN are bound too weakly by 0.4 eV for each Pr, 0.2 for Nd and 0.1 for Sm, Gd or Lu, and too strongly by 0.1 for Tb to Er and 0.25 for Tm.", "The steps are smaller in halides and alloys. The energy above competing phases mostly cancels these steps. A frozen 4f shell overstates the lanthanides' contraction. In our r²SCAN tests against measured cells, insulators' volumes were typically 2% too large with Pr or Nd and 1 to 2% too small with Dy to Tm, against 0.5% too large with Y, La or Lu.", "Our PAW files hold the 4f electrons of Tm in the core, as those of a trivalent ion, so its 4f moments and levels are left out unless a method treats that shell by name."]}, "notes": ["Tm is calculated as trivalent, with its 4f electrons held in the core, so their moment and levels are left out.", "Holding 4f in the core leaves false steps in formation energy. Beyond La's own error against measurement, our sesquioxides in plain r²SCAN are bound too weakly by 0.4 eV for each Pr, 0.2 for Nd and 0.1 for Sm, Gd or Lu, and too strongly by 0.1 for Tb to Er and 0.25 for Tm. The steps are smaller in halides and alloys. The energy above competing phases mostly cancels these steps. A frozen 4f shell overstates the lanthanides' contraction. In our r²SCAN tests against measured cells, insulators' volumes were typically 2% too large with Pr or Nd and 1 to 2% too small with Dy to Tm, against 0.5% too large with Y, La or Lu."], "values": {"volume_Å3_per_atom": 16.71, "density_g_per_cm3": 18.74, "band_gap_eV": 0.0, "magnetic_order_without_4f_moments": "none"}, "structure": {"cell": {"a": 4.058}, "sites": [["Tm", "1a", 0, 0, 0], ["Pt", "3c", 0, 0.5, 0.5]], "relaxed_in": "r²SCAN", "starting_structure": "a measured one from the Crystallography Open Database", "before_relaxation": {"space_group": "Pm-3m", "cell": {"a": 4.04}, "sites": [["Tm", "1a", 0, 0, 0], ["Pt", "3c", 0, 0.5, 0.5]]}}, "measured": ["Measured at an unlisted temperature: a = 4.040 Å (Erdmann and Keller, Journal of Solid State Chemistry 7, 40, 1973; COD 1523571). The relaxed volume is 1.3% larger."], "notes_on_the_results": {"notes": ["Relaxed TmPt₃: space group Pm-3m, 4 atoms in the primitive cell, 16.71 Å³ per atom, 18.74 g/cm³", "Neighbours: Tm has 12 Pt at 2.87 Å [cuboctahedron]. Pt has 4 Tm at 2.87 Å and 8 Pt at 2.87 Å [cuboctahedron].", "Formation energy: −1.160 eV per atom, from hcp Tm (space group P6_3/mmc; taken without spin, though weak 5d moments would lower it by about 25 meV per atom) and fcc Pt (space group Fm-3m).", "Magnetism: no moments. No lower state came from starting with parallel or opposed spins. Tm's 4f moment is left out, since its 4f electrons are held in the core.", "Band gap (r²SCAN): none, so it is a metal. The density of states at the Fermi level, averaged over about 0.1 eV, is 0.72 per eV per atom."]}, "run_times": {"this_calculation": ["VASP, r²SCAN single point, 10 runs (light settings): from 24 s (4 atoms, 5×5×5 k-mesh, spin-polarised) to 4.5 min (8 atoms, 6×6×6 k-mesh, spin-polarised) on 4 vCPUs (AMD EPYC), summing to 19 min.", "The learned potential PET-OMat, finite-difference Hessian to precondition DFT's relaxation, 2 runs (4 atoms): 8 to 9 s each on 4 vCPUs (AMD EPYC).", "VASP, r²SCAN relaxation (4 atoms, 500 k-points, 2 steps): 50 s on 4 vCPUs (AMD EPYC).", "VASP, r²SCAN relaxation (4 atoms, 13×13×13 k-mesh, 2 steps): 74 s on 16 vCPUs (AMD EPYC).", "VASP, r²SCAN single point with band energies (4 atoms, 686 k-points, bands at 78 k-points): 56 s on 4 vCPUs (AMD EPYC).", "Together these used 1.7 vCPU-hours."]}}